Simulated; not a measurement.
{"material": "amorphous SiO₂/largely crystalline HfO₂ with an oxide layer of 75% Li and 25% Pb", "family": "dipole layers between amorphous silica and largely crystalline hafnia", "design": {"dopant": "Li", "codopant": "Pb", "share": 25}, "added_cations_1e14_per_cm2": {"Li": 5.44, "Pb": 1.81}, "method": "Learned potentials made this structure. NEP89 quenched the two films, and PET-MAD relaxed them, and then, with every mass set to 25 u, melted the middle of the stack at 5000 K, held it at 3200 K for 4.5 ps, cooled it to 1400 K in 9 ps and then to 100 K, and relaxed it. r²SCAN at 500 eV (PAW, Γ point, dipole correction) then relaxed it for up to 12 steps, towards 0.12 eV/Å. Atoms tagged 0 stayed where the potentials put them, and those tagged 2 moved as one body. The undoped stacks' and crystalline oxides' values were calculated beforehand in the DFT code, with the same PAW files. A threshold shift is the vacuum step of a blank, which is the same stack with a layer of HfO₂, less this stack's.", "check_against_measurements": "This method missed its check: for six elements, differences between mean shifts were 0.32 V off, where 0.25 was allowed and predicting no change gives 0.44. That supports a large change's direction, and not its size. The other quantities are unchecked. No measured shift was compared for Li. No measured shift was compared for Pb.", "limits": "There is no silicon channel, gate metal or fixed charge, and the layer was put at the interface by hand. The potentials have no explicit long-range electrostatics. PET-MAD's energies favour large dipoles more than r²SCAN's do, so it probably exaggerates differences between layers. The slab's free faces can set its gap. The melt's height is fixed by an assumed volume for each oxide, which the added thickness mostly repeats.", "note": "This is one small glass. Its step scatters from glass to glass by 0.6 to 1.2 V, depending on the layer, so only the mean of many is a prediction. A state's shares are as the DFT code divides it among the atoms, and another division would give other shares.", "zero_of_the_shifts": "The blank only adds HfO₂ to HfO₂, which should shift nothing, yet its vacuum step lies 0.26 ± 0.05 V from that of the stack with no layer, for an unknown cause. So the zero of these shifts is unsure by about that much, and those from the blank were mostly more negative than the measured ones.", "threshold_shift_of_all_cells_V": {"mean": -0.996, "standard_error": 0.079, "cells": 126, "mean_from_the_stack_with_no_layer": -0.726}, "r2SCAN": {"vacuum_step_hafnia_less_silica_eV": -0.606, "slab_gap_eV": 3.799, "highest_filled_state_shares": {"O": 0.96, "Si": 0.0, "Hf": 0.04, "Li": 0.0, "Pb": 0.0}, "lowest_empty_state_shares": {"O": 0.43, "Si": 0.01, "Hf": 0.26, "Li": 0.01, "Pb": 0.29}, "threshold_shift_V": -1.321, "largest_force_left_eV_per_angstrom": 0.089, "dopants": {"Li": {"effective_coordination_number": 3.01, "oxygen_bond_angstrom": 1.965, "share_of_its_oxygens_on_Si": 0.44, "share_of_its_oxygens_on_Hf": 0.75}, "Pb": {"effective_coordination_number": 4.42, "oxygen_bond_angstrom": 2.433, "share_of_its_oxygens_on_Si": 0.33, "share_of_its_oxygens_on_Hf": 0.89}}, "Si_O_Si_bridges": 41, "oxygens_on_one_Si": 15, "O_O_bonds": 0}, "structure_from_the_learned_potentials": {"cell_angstrom": [10.5, 10.5, 28.0], "elements": "O O O O Si O O Si Si Si O O Si O O O O Si Si O O O O O Si Si O Si O O O O O Si Si Si O Si Si Si Si O O O O O O Si O O O O O O O O O O Si Si Si O O Si O O Si O O O Si O O O O O Hf O O Hf O O O O Hf O O O O O O O Hf O Hf O Hf O O Hf O O Hf Hf Hf Hf O Hf Hf O O Hf O O Hf O O O O O O Hf Hf O Hf O O O O O Hf Hf Hf O O Hf O Hf O O Hf O O O O Li Li O Pb O Li O Li Li Pb O Li", "tags": "1011010000011000100100010110010101111111100011011001010111101110100100012111122221221221111122111222111211122112121221212111211212122222122112221111111111111", "positions_angstrom": [[5.714, 7.387, 10.936], [8.428, 9.501, 7.436], [1.205, 2.654, 9.667], [7.896, 3.206, 16.792], [6.46, 1.243, 5.96], [5.472, 6.396, 14.711], [7.334, 5.438, 5.677], [0.918, 10.482, 6.474], [5.293, 10.36, 8.205], [8.407, 6.592, 6.135], [3.147, 2.494, 6.043], [7.281, 9.106, 12.082], [7.282, 7.863, 11.066], [2.041, 4.934, 6.013], [6.105, 4.55, 7.927], [6.341, 0.931, 7.552], [5.261, 0.058, 9.812], [0.314, 2.493, 8.287], [7.405, 8.448, 8.132], [8.787, 0.085, 13.771], [0.814, 1.424, 7.196], [8.409, 8.034, 5.305], [5.873, 8.886, 7.743], [4.49, 5.238, 10.07], [0.693, 5.272, 6.881], [5.817, 1.473, 10.463], [7.41, 1.529, 10.428], [3.574, 0.929, 6.088], [9.287, 2.164, 8.68], [5.177, 2.727, 9.69], [3.861, 0.274, 7.564], [5.269, 1.452, 11.966], [2.281, 0.068, 5.576], [1.078, 9.332, 9.287], [7.444, 9.741, 13.542], [10.492, 7.028, 17.729], [8.19, 6.564, 11.419], [1.222, 6.967, 9.568], [0.998, 1.611, 11.095], [7.93, 4.97, 11.796], [4.796, 0.48, 13.165], [7.872, 6.982, 7.627], [10.147, 10.115, 5.526], [5.003, 0.852, 5.29], [3.764, 1.332, 14.067], [2.379, 8.278, 9.622], [0.218, 3.897, 7.546], [8.761, 2.405, 10.231], [3.9, 9.68, 12.765], [9.927, 5.966, 6.11], [1.153, 6.205, 8.108], [7.652, 8.564, 9.693], [7.592, 0.254, 5.3], [2.893, 7.076, 14.736], [3.555, 4.084, 8.054], [9.867, 1.875, 11.287], [6.121, 0.044, 13.987], [8.385, 3.978, 10.572], [3.993, 6.07, 14.103], [6.264, 4.364, 6.295], [5.096, 5.943, 11.38], [1.059, 0.254, 9.973], [1.356, 6.05, 10.845], [4.898, 4.13, 8.967], [3.71, 4.464, 14.152], [6.743, 2.852, 5.845], [3.355, 4.049, 6.428], [3.971, 6.343, 12.459], [0.94, 9.397, 7.678], [4.732, 4.597, 5.74], [8.635, 9.6, 5.827], [0.026, 8.122, 9.704], [4.47, 9.316, 20.895], [0.648, 2.575, 17.545], [7.786, 5.864, 15.993], [5.835, 1.221, 18.048], [7.667, 5.064, 17.811], [7.239, 0.57, 22.654], [1.941, 9.314, 20.688], [0.699, 2.316, 22.277], [7.238, 7.572, 22.666], [6.256, 6.542, 17.931], [7.238, 4.065, 22.661], [4.795, 4.07, 22.703], [2.157, 10.155, 13.862], [4.795, 7.564, 22.706], [4.474, 2.318, 20.89], [0.612, 10.412, 18.464], [8.562, 0.689, 19.021], [5.921, 3.966, 18.381], [3.313, 4.073, 19.037], [9.401, 7.59, 18.84], [5.944, 2.317, 22.283], [9.717, 9.316, 20.898], [4.222, 2.35, 18.33], [3.128, 2.58, 16.703], [7.442, 2.267, 18.532], [4.797, 0.569, 22.706], [7.19, 5.825, 20.705], [5.942, 9.316, 22.286], [1.334, 1.323, 14.903], [9.904, 0.069, 16.283], [6.642, 7.622, 16.154], [0.694, 5.817, 22.279], [2.428, 2.933, 13.944], [1.653, 0.839, 17.054], [1.179, 3.997, 15.147], [3.356, 7.566, 21.174], [5.938, 5.817, 22.286], [8.604, 3.922, 19.137], [1.747, 2.94, 12.072], [8.603, 7.568, 21.188], [6.258, 4.95, 11.927], [7.188, 9.318, 20.701], [4.509, 5.783, 18.648], [4.473, 5.819, 20.886], [10.051, 4.07, 22.708], [0.088, 5.438, 17.542], [1.992, 7.57, 22.652], [2.348, 9.661, 15.98], [9.719, 5.82, 20.893], [1.686, 4.22, 17.029], [9.277, 9.583, 18.073], [3.281, 5.704, 17.023], [3.359, 4.068, 21.171], [7.759, 8.449, 14.526], [3.109, 0.756, 18.708], [1.945, 2.319, 20.688], [8.459, 4.515, 13.223], [1.992, 4.064, 22.646], [3.071, 7.806, 16.64], [3.361, 0.567, 21.172], [8.607, 4.069, 21.186], [10.052, 0.568, 22.706], [9.721, 2.32, 20.894], [0.697, 9.314, 22.278], [1.424, 7.73, 17.868], [8.609, 0.568, 21.183], [1.992, 0.565, 22.642], [4.905, 8.516, 16.558], [9.732, 9.12, 14.927], [1.943, 5.823, 20.693], [10.05, 7.565, 22.71], [7.194, 2.322, 20.7], [3.727, 7.546, 18.959], [0.442, 2.005, 19.367], [1.726, 4.254, 10.68], [7.51, 9.121, 17.199], [6.703, 4.288, 14.661], [1.476, 0.575, 12.313], [3.94, 8.8, 10.946], [0.735, 8.723, 13.732], [1.222, 7.007, 12.504], [5.796, 9.79, 17.889], [9.653, 2.317, 15.112], [9.867, 7.831, 16.426], [1.894, 9.173, 18.962]]}, "structure_after_r2SCAN": {"cell_angstrom": [10.5, 10.5, 28.0], "elements": "O O O O Si O O Si Si Si O O Si O O O O Si Si O O O O O Si Si O Si O O O O O Si Si Si O Si Si Si Si O O O O O O Si O O O O O O O O O O Si Si Si O O Si O O Si O O O Si O O O O O Hf O O Hf O O O O Hf O O O O O O O Hf O Hf O Hf O O Hf O O Hf Hf Hf Hf O Hf Hf O O Hf O O Hf O O O O O O Hf Hf O Hf O O O O O Hf Hf Hf O O Hf O Hf O O Hf O O O O Li Li O Pb O Li O Li Li Pb O Li", "tags": "1011010000011000100100010110010101111111100011011001010111101110100100012111122221221221111122111222111211122112121221212111211212122222122112221111111111111", "positions_angstrom": [[5.712, 7.303, 11.082], [8.428, 9.501, 7.436], [1.21, 2.557, 9.632], [7.647, 2.451, 16.769], [6.46, 1.243, 5.96], [5.432, 5.72, 14.691], [7.334, 5.438, 5.677], [0.918, 10.482, 6.474], [5.293, 10.36, 8.205], [8.407, 6.592, 6.135], [3.147, 2.494, 6.043], [7.376, 9.004, 12.098], [7.29, 7.781, 11.077], [2.041, 4.934, 6.013], [6.105, 4.55, 7.927], [6.341, 0.931, 7.552], [5.256, 0.061, 9.803], [0.314, 2.493, 8.287], [7.405, 8.448, 8.132], [8.723, -0.402, 14.071], [0.814, 1.424, 7.196], [8.409, 8.034, 5.305], [5.873, 8.886, 7.743], [4.522, 5.29, 10.004], [0.693, 5.272, 6.881], [5.784, 1.456, 10.519], [7.378, 1.558, 10.471], [3.574, 0.929, 6.088], [9.287, 2.164, 8.68], [5.14, 2.742, 9.769], [3.861, 0.274, 7.564], [5.248, 1.259, 12.028], [2.281, 0.068, 5.576], [1.146, 9.28, 9.284], [7.369, 9.347, 13.667], [10.396, 6.273, 17.515], [8.223, 6.49, 11.364], [1.25, 6.924, 9.581], [1.025, 1.532, 11.106], [7.997, 4.903, 11.752], [4.753, 0.177, 13.146], [7.872, 6.982, 7.627], [10.147, 10.115, 5.526], [5.003, 0.852, 5.29], [3.722, 0.925, 14.126], [2.429, 8.201, 9.556], [0.218, 3.897, 7.546], [8.782, 2.342, 10.236], [3.838, 9.421, 12.635], [9.927, 5.966, 6.11], [1.153, 6.205, 8.108], [7.592, 8.507, 9.699], [7.592, 0.254, 5.3], [2.825, 6.416, 14.697], [3.555, 4.084, 8.054], [9.873, 1.705, 11.248], [6.026, -0.338, 14.008], [8.52, 3.933, 10.55], [3.955, 5.437, 14.06], [6.264, 4.364, 6.295], [5.137, 5.807, 11.39], [1.24, 0.138, 10.093], [1.407, 5.977, 10.827], [4.898, 4.13, 8.967], [3.654, 3.853, 14.004], [6.743, 2.852, 5.845], [3.355, 4.049, 6.428], [3.972, 5.938, 12.477], [0.94, 9.397, 7.678], [4.732, 4.597, 5.74], [8.635, 9.6, 5.827], [0.074, 8.1, 9.714], [4.238, 8.506, 20.845], [0.446, 1.827, 17.425], [7.689, 5.127, 16.032], [5.684, 0.419, 18.036], [7.424, 4.27, 17.81], [7.007, -0.24, 22.604], [1.709, 8.505, 20.639], [0.467, 1.507, 22.227], [7.007, 6.762, 22.616], [6.07, 5.792, 17.893], [7.007, 3.255, 22.611], [4.564, 3.261, 22.653], [2.115, 9.741, 13.865], [4.564, 6.755, 22.656], [4.242, 1.509, 20.84], [0.511, 9.822, 18.592], [8.398, -0.104, 18.972], [5.713, 3.173, 18.421], [3.1, 3.317, 18.977], [9.32, 6.8, 18.655], [5.712, 1.507, 22.233], [9.486, 8.506, 20.848], [4.1, 1.528, 18.442], [2.992, 1.747, 16.839], [7.276, 1.467, 18.486], [4.565, -0.241, 22.656], [6.958, 5.015, 20.656], [5.711, 8.506, 22.237], [1.282, 0.708, 14.993], [10.047, -0.843, 16.34], [6.603, 6.923, 16.13], [0.462, 5.007, 22.229], [2.28, 2.377, 13.805], [1.578, 0.097, 17.062], [1.191, 3.361, 15.164], [3.124, 6.757, 21.124], [5.706, 5.008, 22.237], [8.424, 3.14, 19.09], [1.747, 2.867, 11.939], [8.371, 6.759, 21.138], [6.327, 4.796, 11.81], [6.957, 8.508, 20.652], [4.342, 5.027, 18.614], [4.241, 5.009, 20.837], [9.819, 3.261, 22.658], [0.15, 4.696, 17.526], [1.76, 6.76, 22.603], [2.414, 9.046, 15.894], [9.487, 5.01, 20.844], [1.682, 3.468, 17.075], [9.296, 8.837, 18.112], [3.187, 4.994, 16.954], [3.127, 3.258, 21.121], [7.576, 7.903, 14.449], [3.022, -0.106, 18.781], [1.714, 1.51, 20.639], [8.498, 4.468, 13.188], [1.76, 3.254, 22.596], [3.006, 7.133, 16.586], [3.129, -0.243, 21.122], [8.375, 3.259, 21.136], [9.82, -0.242, 22.656], [9.49, 1.511, 20.844], [0.466, 8.505, 22.228], [1.235, 7.185, 17.652], [8.377, -0.242, 21.133], [1.76, -0.245, 22.592], [4.866, 7.794, 16.561], [9.671, 8.402, 14.866], [1.711, 5.014, 20.643], [9.818, 6.755, 22.66], [6.962, 1.513, 20.65], [3.505, 6.772, 18.904], [0.197, 1.194, 19.291], [1.748, 4.173, 10.609], [7.537, 8.39, 17.146], [6.785, 3.746, 14.45], [1.486, 0.62, 12.502], [3.953, 8.66, 10.83], [0.725, 8.311, 13.63], [1.475, 6.615, 12.641], [5.772, 9.019, 17.879], [9.666, 1.761, 15.362], [9.778, 6.869, 16.109], [1.847, 8.485, 18.919]]}, "run_times": ["melt and quench of 2 cells with the learned potential PET-MAD, 64 runs (157 atoms): 3,296 to 5,521 s each on 4 vCPUs (AMD EPYC, Intel Xeon).", "r²SCAN relaxation, 126 runs (157 atoms): 100 to 691 s each on 16 vCPUs (AMD EPYC, Intel Xeon).", "HSE06 single point, 4 runs (157 atoms): 333 to 671 s each on 16 vCPUs (AMD EPYC, Intel Xeon)."]}